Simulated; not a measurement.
{"formula": "KTlHgSe2", "space_group": "Pccm", "property": "band gap", "method": {"name": "HSE06, without phonons or spin–orbit coupling, but for the values that name the coupling", "program": "dft", "known_error": "In our tests on 150 semiconductors to which it gave 1 to 4 eV, HSE06 missed the measured gap by 0.3 eV on average, and was up to about 1 eV too narrow in ionic ones."}, "notes": ["HSE06's band edges were sought on its k-mesh, at points where the ground state's bands lie at or near their edges, and where its own levels pointed to a narrower gap. So a place that symmetry doesn't fix is usually taken from those bands, and is only rough.", "The change that spin–orbit coupling makes to the gap is from HSE06 made self-consistent with it.", "In our tests on 16 gaps under 4 eV, HSE06 with the coupling was 0.2 eV narrower than measured on average, and it can be 1 eV narrower in an ionic crystal.", "Coordinates of k are in the reciprocal axes of the conventional cell."], "structure": {"cell": {"a": 6.747, "b": 7.366, "c": 8.35}, "sites": [["K", "2e", 0, 0, 0.25], ["Tl", "2h", 0.5, 0.5, 0.25], ["Hg", "2c", 0, 0.5, 0], ["Se", "4q", 0.2433, 0.2556, 0]], "relaxed_in": "r²SCAN+rVV10", "starting_structure": "a calculated one from the Alexandria database"}, "values": {"band_gap_eV": 2.21, "gap_type": "indirect, but nearly direct", "valence_top_at": "zone-boundary point k = (0, 0.5, 0)", "conduction_bottom_at": "near k = (0, 0.19, 0)", "least_direct_gap_eV": 2.23, "least_direct_gap_at": "zone-boundary point k = (0, 0.5, 0)", "band_gap_with_spin_orbit_eV": 2.07, "least_direct_gap_with_spin_orbit_eV": 2.1}, "ground_state": {"method": "r²SCAN+rVV10", "program": "dft", "energy_above_hull_meV_per_atom": 128, "band_gap_eV": 1.71, "band_gap_with_spin_orbit_eV": 1.59, "magnetic_order": "none"}, "notes_on_the_results": {"notes": ["At their nearest, the two edges' k-points lie 0.26 Å⁻¹ apart."]}, "run_times": {"this_property": ["HSE06 single point with band energies, 2 runs (10 atoms): 8 s (12 k-points, bands at 2 k-points) and 13 s (36 k-points, bands at 8 k-points) on 16 vCPUs (AMD EPYC).", "HSE06+SOC single point with band energies (10 atoms, 12 k-points, bands at 2 k-points): 27 s on 32 vCPUs (AMD EPYC).", "Together these used 20 vCPU-minutes."]}}